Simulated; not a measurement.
{"series": "A film of a polar (Pca2₁) fluorite-type crystal (111), 6 cation planes thick, at the polar bulk's lattice, between N-ended MoN(0001) electrodes", "what_changes": "the film", "about": "These values are gathered from the members' own records, and the series may have further members that aren't given here. A pair of members is compared in the methods that have both. The methods disagree on it if two put it in opposite orders, each by more than any stated margin, and it's otherwise too close to tell if one is within that margin. Signs are counted likewise. A percentage is null where the mean size is within the margin. Agreement between methods doesn't show that they're right.", "quantities": [{"quantity": "the electron barrier at the top electrode, with the polarisation pointing towards it, with HSE06's band edges, in eV", "methods_and_checks": ["Each is a shorted, periodic stack at 0 K, relaxed in r²SCAN+rVV10 in VASP from one domain, with interfaces that the learned potential PET-MAD proposed. The other methods are single points on that structure. The electrodes are strained onto the film, by amounts and in cells that can differ between members. An alloy is one ordered arrangement. A stack with an electrode of pure Fe, Co or Ni has collinear spin, and any other has no spin, even if it's magnetic. A barrier is the distance from the Fermi level to the film's band edge, extrapolated to its outermost cations along the straight line of the electrostatic potential at its middle's atoms, whose slope is the field. In a polar (001) fluorite that line is fitted with a tail from each face, which falls to 31% a plane, so its field is the one that the middle would have without the faces' distortions. The values with HSE06's edges are r²SCAN+rVV10's, moved by HSE06's shift of the edge in the film's bulk, so for one bulk their changes are r²SCAN+rVV10's own. These ideal interfaces miss our marks against measured ones, which are rough, oxidised and full of defects. Our 52 barriers with HSE06's edges are a mean of 0.6 eV (28%) off, counting three that we couldn't calculate as wholly wrong, and their changes between electrodes 0.47 eV (94%), with 71% of signs right. In GaN the Fermi level always came out too near the valence band, by up to 1.2 eV. In our own tests, HSE06 in the whole stack differed from its edges alone by a mean of 0.15 eV, and by up to 0.7 (25%). An electrode twice as thick moved two stacks' barriers by up to 0.07 eV (3%), and Quantum ESPRESSO matched VASP's PBEsol barriers to a mean of 0.01 eV (under 1%). Faces of nearly the same energy can have very different barriers, and the search can miss a lower one. Between HfO₂, Hf₀.₅Zr₀.₅O₂ and ZrO₂ on one electrode, beyond the usual shift between those films, 30% of the barriers differed by over 0.25 eV (14% of their mean), and the worst by 2.5 eV, which can reverse the change on switching. So such a difference may come from the face that was found, and not from the film or electrode."], "members": [{"member": "HfO₂", "note": "Its cell has 45 Å², with an electrode strained by up to 6%. It has doubts on a distorted electrode.", "HSE06's edges on r²SCAN+rVV10's line-up": 3.6}, {"member": "Hf₀.₅Zr₀.₅O₂", "note": "Its cell has 45 Å², with an electrode strained by up to 5%. It has doubts on a distorted electrode.", "HSE06's edges on r²SCAN+rVV10's line-up": 3.23}, {"member": "ZrO₂", "note": "Its cell has 46 Å², with an electrode strained by up to 5%. It has doubts on a distorted electrode.", "HSE06's edges on r²SCAN+rVV10's line-up": 3.05}]}, {"quantity": "the electron barrier at the top electrode, with the polarisation pointing towards it, in eV", "methods_and_checks": ["Each is a shorted, periodic stack at 0 K, relaxed in r²SCAN+rVV10 in VASP from one domain, with interfaces that the learned potential PET-MAD proposed. The other methods are single points on that structure. The electrodes are strained onto the film, by amounts and in cells that can differ between members. An alloy is one ordered arrangement. A stack with an electrode of pure Fe, Co or Ni has collinear spin, and any other has no spin, even if it's magnetic. A barrier is the distance from the Fermi level to the film's band edge, extrapolated to its outermost cations along the straight line of the electrostatic potential at its middle's atoms, whose slope is the field. In a polar (001) fluorite that line is fitted with a tail from each face, which falls to 31% a plane, so its field is the one that the middle would have without the faces' distortions. These ideal interfaces miss our marks against measured ones, which are rough, oxidised and full of defects. Our 52 barriers with HSE06's edges are a mean of 0.6 eV (28%) off, counting three that we couldn't calculate as wholly wrong, and their changes between electrodes 0.47 eV (94%), with 71% of signs right. In GaN the Fermi level always came out too near the valence band, by up to 1.2 eV. In our own tests, HSE06 in the whole stack differed from its edges alone by a mean of 0.15 eV, and by up to 0.7 (25%). An electrode twice as thick moved two stacks' barriers by up to 0.07 eV (3%), and Quantum ESPRESSO matched VASP's PBEsol barriers to a mean of 0.01 eV (under 1%). Faces of nearly the same energy can have very different barriers, and the search can miss a lower one. Between HfO₂, Hf₀.₅Zr₀.₅O₂ and ZrO₂ on one electrode, beyond the usual shift between those films, 30% of the barriers differed by over 0.25 eV (14% of their mean), and the worst by 2.5 eV, which can reverse the change on switching. So such a difference may come from the face that was found, and not from the film or electrode."], "members": [{"member": "HfO₂", "note": "Its cell has 45 Å², with an electrode strained by up to 6%. It has doubts on a distorted electrode.", "r²SCAN+rVV10": 3.18, "PBEsol": 2.76, "LDA": 2.7, "RPBE": 2.92, "TASK": 3.83}, {"member": "Hf₀.₅Zr₀.₅O₂", "note": "Its cell has 45 Å², with an electrode strained by up to 5%. It has doubts on a distorted electrode.", "r²SCAN+rVV10": 2.81, "PBEsol": 2.42, "LDA": 2.39, "RPBE": 2.49, "TASK": 3.3}, {"member": "ZrO₂", "note": "Its cell has 46 Å², with an electrode strained by up to 5%. It has doubts on a distorted electrode.", "r²SCAN+rVV10": 2.64, "PBEsol": 2.25, "LDA": 2.24, "RPBE": 2.31, "TASK": 3.1}], "agreement": {"margin": 0.05, "all methods": {"on_each_member's_sign": {"agree": 3, "disagree": 0}, "on_each_pair's_order": {"agree": 3, "disagree": 0}}, "PBEsol against r²SCAN+rVV10": {"on_each_member's_sign": {"agree": 3, "disagree": 0}, "on_each_pair's_order": {"agree": 3, "disagree": 0}, "mean_difference": -0.4, "mean_absolute_difference_as_percent_of_the_mean_size": 13.9, "mean_absolute_difference_in_changes_between_members_as_percent_of_their_mean_size": 5.6}, "LDA against r²SCAN+rVV10": {"on_each_member's_sign": {"agree": 3, "disagree": 0}, "on_each_pair's_order": {"agree": 3, "disagree": 0}, "mean_difference": -0.433, "mean_absolute_difference_as_percent_of_the_mean_size": 15.1, "mean_absolute_difference_in_changes_between_members_as_percent_of_their_mean_size": 14.8}, "RPBE against r²SCAN+rVV10": {"on_each_member's_sign": {"agree": 3, "disagree": 0}, "on_each_pair's_order": {"agree": 3, "disagree": 0}, "mean_difference": -0.303, "mean_absolute_difference_as_percent_of_the_mean_size": 10.5, "mean_absolute_difference_in_changes_between_members_as_percent_of_their_mean_size": 13.0}, "TASK against r²SCAN+rVV10": {"on_each_member's_sign": {"agree": 3, "disagree": 0}, "on_each_pair's_order": {"agree": 3, "disagree": 0}, "mean_difference": 0.533, "mean_absolute_difference_as_percent_of_the_mean_size": 18.5, "mean_absolute_difference_in_changes_between_members_as_percent_of_their_mean_size": 35.2}}}, {"quantity": "the electron barrier at the top electrode, with the polarisation pointing away from it, with HSE06's band edges, in eV", "methods_and_checks": ["Each is a shorted, periodic stack at 0 K, relaxed in r²SCAN+rVV10 in VASP from one domain, with interfaces that the learned potential PET-MAD proposed. The other methods are single points on that structure. The electrodes are strained onto the film, by amounts and in cells that can differ between members. An alloy is one ordered arrangement. A stack with an electrode of pure Fe, Co or Ni has collinear spin, and any other has no spin, even if it's magnetic. A barrier is the distance from the Fermi level to the film's band edge, extrapolated to its outermost cations along the straight line of the electrostatic potential at its middle's atoms, whose slope is the field. In a polar (001) fluorite that line is fitted with a tail from each face, which falls to 31% a plane, so its field is the one that the middle would have without the faces' distortions. The values with HSE06's edges are r²SCAN+rVV10's, moved by HSE06's shift of the edge in the film's bulk, so for one bulk their changes are r²SCAN+rVV10's own. These ideal interfaces miss our marks against measured ones, which are rough, oxidised and full of defects. Our 52 barriers with HSE06's edges are a mean of 0.6 eV (28%) off, counting three that we couldn't calculate as wholly wrong, and their changes between electrodes 0.47 eV (94%), with 71% of signs right. In GaN the Fermi level always came out too near the valence band, by up to 1.2 eV. In our own tests, HSE06 in the whole stack differed from its edges alone by a mean of 0.15 eV, and by up to 0.7 (25%). An electrode twice as thick moved two stacks' barriers by up to 0.07 eV (3%), and Quantum ESPRESSO matched VASP's PBEsol barriers to a mean of 0.01 eV (under 1%). Faces of nearly the same energy can have very different barriers, and the search can miss a lower one. Between HfO₂, Hf₀.₅Zr₀.₅O₂ and ZrO₂ on one electrode, beyond the usual shift between those films, 30% of the barriers differed by over 0.25 eV (14% of their mean), and the worst by 2.5 eV, which can reverse the change on switching. So such a difference may come from the face that was found, and not from the film or electrode."], "members": [{"member": "HfO₂", "note": "Its cell has 45 Å², with an electrode strained by up to 6%. It has doubts on a distorted electrode.", "HSE06's edges on r²SCAN+rVV10's line-up": 3.85}, {"member": "Hf₀.₅Zr₀.₅O₂", "note": "Its cell has 45 Å², with an electrode strained by up to 5%. It has doubts on a distorted electrode.", "HSE06's edges on r²SCAN+rVV10's line-up": 3.52}, {"member": "ZrO₂", "note": "Its cell has 46 Å², with an electrode strained by up to 5%. It has doubts on a distorted electrode.", "HSE06's edges on r²SCAN+rVV10's line-up": 3.36}]}, {"quantity": "the electron barrier at the top electrode, with the polarisation pointing away from it, in eV", "methods_and_checks": ["Each is a shorted, periodic stack at 0 K, relaxed in r²SCAN+rVV10 in VASP from one domain, with interfaces that the learned potential PET-MAD proposed. The other methods are single points on that structure. The electrodes are strained onto the film, by amounts and in cells that can differ between members. An alloy is one ordered arrangement. A stack with an electrode of pure Fe, Co or Ni has collinear spin, and any other has no spin, even if it's magnetic. A barrier is the distance from the Fermi level to the film's band edge, extrapolated to its outermost cations along the straight line of the electrostatic potential at its middle's atoms, whose slope is the field. In a polar (001) fluorite that line is fitted with a tail from each face, which falls to 31% a plane, so its field is the one that the middle would have without the faces' distortions. These ideal interfaces miss our marks against measured ones, which are rough, oxidised and full of defects. Our 52 barriers with HSE06's edges are a mean of 0.6 eV (28%) off, counting three that we couldn't calculate as wholly wrong, and their changes between electrodes 0.47 eV (94%), with 71% of signs right. In GaN the Fermi level always came out too near the valence band, by up to 1.2 eV. In our own tests, HSE06 in the whole stack differed from its edges alone by a mean of 0.15 eV, and by up to 0.7 (25%). An electrode twice as thick moved two stacks' barriers by up to 0.07 eV (3%), and Quantum ESPRESSO matched VASP's PBEsol barriers to a mean of 0.01 eV (under 1%). Faces of nearly the same energy can have very different barriers, and the search can miss a lower one. Between HfO₂, Hf₀.₅Zr₀.₅O₂ and ZrO₂ on one electrode, beyond the usual shift between those films, 30% of the barriers differed by over 0.25 eV (14% of their mean), and the worst by 2.5 eV, which can reverse the change on switching. So such a difference may come from the face that was found, and not from the film or electrode."], "members": [{"member": "HfO₂", "note": "Its cell has 45 Å², with an electrode strained by up to 6%. It has doubts on a distorted electrode.", "r²SCAN+rVV10": 3.43, "PBEsol": 2.95, "LDA": 2.88, "RPBE": 3.11, "TASK": 4.11}, {"member": "Hf₀.₅Zr₀.₅O₂", "note": "Its cell has 45 Å², with an electrode strained by up to 5%. It has doubts on a distorted electrode.", "r²SCAN+rVV10": 3.09, "PBEsol": 2.64, "LDA": 2.6, "RPBE": 2.72, "TASK": 3.62}, {"member": "ZrO₂", "note": "Its cell has 46 Å², with an electrode strained by up to 5%. It has doubts on a distorted electrode.", "r²SCAN+rVV10": 2.95, "PBEsol": 2.51, "LDA": 2.49, "RPBE": 2.57, "TASK": 3.44}], "agreement": {"margin": 0.05, "all methods": {"on_each_member's_sign": {"agree": 3, "disagree": 0}, "on_each_pair's_order": {"agree": 3, "disagree": 0}}, "PBEsol against r²SCAN+rVV10": {"on_each_member's_sign": {"agree": 3, "disagree": 0}, "on_each_pair's_order": {"agree": 3, "disagree": 0}, "mean_difference": -0.457, "mean_absolute_difference_as_percent_of_the_mean_size": 14.5, "mean_absolute_difference_in_changes_between_members_as_percent_of_their_mean_size": 8.3}, "LDA against r²SCAN+rVV10": {"on_each_member's_sign": {"agree": 3, "disagree": 0}, "on_each_pair's_order": {"agree": 3, "disagree": 0}, "mean_difference": -0.5, "mean_absolute_difference_as_percent_of_the_mean_size": 15.8, "mean_absolute_difference_in_changes_between_members_as_percent_of_their_mean_size": 18.8}, "RPBE against r²SCAN+rVV10": {"on_each_member's_sign": {"agree": 3, "disagree": 0}, "on_each_pair's_order": {"agree": 3, "disagree": 0}, "mean_difference": -0.357, "mean_absolute_difference_as_percent_of_the_mean_size": 11.3, "mean_absolute_difference_in_changes_between_members_as_percent_of_their_mean_size": 12.5}, "TASK against r²SCAN+rVV10": {"on_each_member's_sign": {"agree": 3, "disagree": 0}, "on_each_pair's_order": {"agree": 3, "disagree": 0}, "mean_difference": 0.567, "mean_absolute_difference_as_percent_of_the_mean_size": 18.0, "mean_absolute_difference_in_changes_between_members_as_percent_of_their_mean_size": 39.6}}}, {"quantity": "the upward polarisation in the film's middle, as a share of the bulk's at the same strain, after relaxing from the upward state", "methods_and_checks": ["Each is a shorted, periodic stack at 0 K, relaxed in r²SCAN+rVV10 in VASP from one domain, with interfaces that the learned potential PET-MAD proposed. The other methods are single points on that structure. The electrodes are strained onto the film, by amounts and in cells that can differ between members. An alloy is one ordered arrangement. A stack with an electrode of pure Fe, Co or Ni has collinear spin, and any other has no spin, even if it's magnetic. The barriers' changes on switching also miss our mark. Eight are a mean of 0.7 eV (130%) from measured ones, which is worse than guessing no change. SrRuO₃'s screening length on BaTiO₃ is 2.1 and 3.4 times two measured ones. An electrode twice as thick moved two stacks' changes by 0.05 eV (14 and 10%). Faces of nearly the same energy can have very different barriers, and the search can miss a lower one. Between HfO₂, Hf₀.₅Zr₀.₅O₂ and ZrO₂ on one electrode, beyond the usual shift between those films, 30% of the barriers differed by over 0.25 eV (14% of their mean), and the worst by 2.5 eV, which can reverse the change on switching. So such a difference may come from the face that was found, and not from the film or electrode."], "members": [{"member": "HfO₂", "note": "Its cell has 45 Å², with an electrode strained by up to 6%. It has doubts on a distorted electrode.", "r²SCAN+rVV10": 0.87}, {"member": "Hf₀.₅Zr₀.₅O₂", "note": "Its cell has 45 Å², with an electrode strained by up to 5%. It has doubts on a distorted electrode.", "r²SCAN+rVV10": 0.84}, {"member": "ZrO₂", "note": "Its cell has 46 Å², with an electrode strained by up to 5%. It has doubts on a distorted electrode.", "r²SCAN+rVV10": 0.82}]}, {"quantity": "the top electrode's electron barrier with the polarisation pointing away from it, less that with it pointing towards it, in eV", "methods_and_checks": ["Each is a shorted, periodic stack at 0 K, relaxed in r²SCAN+rVV10 in VASP from one domain, with interfaces that the learned potential PET-MAD proposed. The other methods are single points on that structure. The electrodes are strained onto the film, by amounts and in cells that can differ between members. An alloy is one ordered arrangement. A stack with an electrode of pure Fe, Co or Ni has collinear spin, and any other has no spin, even if it's magnetic. A barrier is the distance from the Fermi level to the film's band edge, extrapolated to its outermost cations along the straight line of the electrostatic potential at its middle's atoms, whose slope is the field. In a polar (001) fluorite that line is fitted with a tail from each face, which falls to 31% a plane, so its field is the one that the middle would have without the faces' distortions. A cubic electrode on a perovskite starts from one registry in both polarities, and otherwise each polarity has its own lowest interfaces. A change in their bonding can outweigh the imperfect screening, and reverse the sign. The barriers' changes on switching also miss our mark. Eight are a mean of 0.7 eV (130%) from measured ones, which is worse than guessing no change. SrRuO₃'s screening length on BaTiO₃ is 2.1 and 3.4 times two measured ones. An electrode twice as thick moved two stacks' changes by 0.05 eV (14 and 10%). Faces of nearly the same energy can have very different barriers, and the search can miss a lower one. Between HfO₂, Hf₀.₅Zr₀.₅O₂ and ZrO₂ on one electrode, beyond the usual shift between those films, 30% of the barriers differed by over 0.25 eV (14% of their mean), and the worst by 2.5 eV, which can reverse the change on switching. So such a difference may come from the face that was found, and not from the film or electrode."], "members": [{"member": "HfO₂", "note": "Its cell has 45 Å², with an electrode strained by up to 6%. It has doubts on a distorted electrode.", "r²SCAN+rVV10": 0.25, "PBEsol": 0.19, "LDA": 0.18, "RPBE": 0.2}, {"member": "Hf₀.₅Zr₀.₅O₂", "note": "Its cell has 45 Å², with an electrode strained by up to 5%. It has doubts on a distorted electrode."}, {"member": "ZrO₂", "note": "Its cell has 46 Å², with an electrode strained by up to 5%. It has doubts on a distorted electrode.", "r²SCAN+rVV10": 0.31, "PBEsol": 0.25, "LDA": 0.24, "RPBE": 0.26, "TASK": 0.34}]}, {"quantity": "the top electrode's effective screening length, in Å", "methods_and_checks": ["Each is a shorted, periodic stack at 0 K, relaxed in r²SCAN+rVV10 in VASP from one domain, with interfaces that the learned potential PET-MAD proposed. The other methods are single points on that structure. The electrodes are strained onto the film, by amounts and in cells that can differ between members. An alloy is one ordered arrangement. A stack with an electrode of pure Fe, Co or Ni has collinear spin, and any other has no spin, even if it's magnetic. A barrier is the distance from the Fermi level to the film's band edge, extrapolated to its outermost cations along the straight line of the electrostatic potential at its middle's atoms, whose slope is the field. In a polar (001) fluorite that line is fitted with a tail from each face, which falls to 31% a plane, so its field is the one that the middle would have without the faces' distortions. The effective screening length is ε₀ times the barrier's change on switching, over the displacement field's. A cubic electrode on a perovskite starts from one registry in both polarities, and otherwise each polarity has its own lowest interfaces. A change in their bonding can outweigh the imperfect screening, and reverse the sign. The barriers' changes on switching also miss our mark. Eight are a mean of 0.7 eV (130%) from measured ones, which is worse than guessing no change. SrRuO₃'s screening length on BaTiO₃ is 2.1 and 3.4 times two measured ones. An electrode twice as thick moved two stacks' changes by 0.05 eV (14 and 10%). Faces of nearly the same energy can have very different barriers, and the search can miss a lower one. Between HfO₂, Hf₀.₅Zr₀.₅O₂ and ZrO₂ on one electrode, beyond the usual shift between those films, 30% of the barriers differed by over 0.25 eV (14% of their mean), and the worst by 2.5 eV, which can reverse the change on switching. So such a difference may come from the face that was found, and not from the film or electrode."], "members": [{"member": "HfO₂", "note": "Its cell has 45 Å², with an electrode strained by up to 6%. It has doubts on a distorted electrode.", "r²SCAN+rVV10": 0.04}, {"member": "Hf₀.₅Zr₀.₅O₂", "note": "Its cell has 45 Å², with an electrode strained by up to 5%. It has doubts on a distorted electrode."}, {"member": "ZrO₂", "note": "Its cell has 46 Å², with an electrode strained by up to 5%. It has doubts on a distorted electrode.", "r²SCAN+rVV10": 0.056}]}, {"quantity": "the field along the polarisation, in MV/cm", "methods_and_checks": ["Each is a shorted, periodic stack at 0 K, relaxed in r²SCAN+rVV10 in VASP from one domain, with interfaces that the learned potential PET-MAD proposed. The other methods are single points on that structure. The electrodes are strained onto the film, by amounts and in cells that can differ between members. An alloy is one ordered arrangement. A stack with an electrode of pure Fe, Co or Ni has collinear spin, and any other has no spin, even if it's magnetic. A barrier is the distance from the Fermi level to the film's band edge, extrapolated to its outermost cations along the straight line of the electrostatic potential at its middle's atoms, whose slope is the field. In a polar (001) fluorite that line is fitted with a tail from each face, which falls to 31% a plane, so its field is the one that the middle would have without the faces' distortions. A cubic electrode on a perovskite starts from one registry in both polarities, and otherwise each polarity has its own lowest interfaces. A change in their bonding can outweigh the imperfect screening, and reverse the sign. The barriers' changes on switching also miss our mark. Eight are a mean of 0.7 eV (130%) from measured ones, which is worse than guessing no change. SrRuO₃'s screening length on BaTiO₃ is 2.1 and 3.4 times two measured ones. An electrode twice as thick moved two stacks' changes by 0.05 eV (14 and 10%). Faces of nearly the same energy can have very different barriers, and the search can miss a lower one. Between HfO₂, Hf₀.₅Zr₀.₅O₂ and ZrO₂ on one electrode, beyond the usual shift between those films, 30% of the barriers differed by over 0.25 eV (14% of their mean), and the worst by 2.5 eV, which can reverse the change on switching. So such a difference may come from the face that was found, and not from the film or electrode."], "members": [{"member": "HfO₂", "note": "Its cell has 45 Å², with an electrode strained by up to 6%. It has doubts on a distorted electrode.", "r²SCAN+rVV10": -1.67, "PBEsol": -1.29, "LDA": -1.19, "RPBE": -1.33, "TASK": -1.89}, {"member": "Hf₀.₅Zr₀.₅O₂", "note": "Its cell has 45 Å², with an electrode strained by up to 5%. It has doubts on a distorted electrode."}, {"member": "ZrO₂", "note": "Its cell has 46 Å², with an electrode strained by up to 5%. It has doubts on a distorted electrode.", "r²SCAN+rVV10": -2.11, "PBEsol": -1.69, "LDA": -1.65, "RPBE": -1.73, "TASK": -2.29}]}]}